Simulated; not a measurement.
{"formula": "LiTaO3", "space_group": "R3c", "property": "Seebeck coefficient against doping and temperature", "of": {"carriers": "electrons"}, "method": {"name": "Boltzmann equation at a constant relaxation time, on HSE06's bands with spin–orbit coupling, as our own script fitted them to its levels and r²SCAN's", "program": "The DFT code and BoltzTraP2 26.3.1", "known_error": "In our only tests with gaps over 1 eV in r²SCAN, on three oxides and TiCoSb, whose gaps reach 2.2 eV, it fell short of all 14 measured coefficients, typically by a third."}, "notes": ["BoltzTraP2 interpolated the bands from 292 k-points that symmetry leaves distinct, and misses further points near the edges by about 1 meV.", "Each mass is that of one parabolic band with as many electrons and the same conductivity or Seebeck coefficient.", "The values without an axis are for grains of all orientations side by side.", "While one sign of carrier conducts, the coefficient depends on how the relaxation time changes with energy, and not on its length. The second set of values has scattering in proportion to the density of states, which in doped crystals missed measurements by more, nearly always falling short, and sometimes had the wrong sign.", "Doping only moves the Fermi level in the static crystal's bands, which is crude at 10²¹ per cm³. Phonon drag and polarons are left out, and whether the crystal can be so doped or so heated isn't calculated.", "The remaining notes are on the crystal's structure and ground state.", "In a wide-gap oxide of Ti, V, Nb, Ta, Mo or W, the gap in r²SCAN is typically 0 to 15% below the measured edge of absorption, by our tests.", "With spin–orbit coupling a gap in r²SCAN is usually too narrow, so it needn't be nearer the real one than the gap without."], "caution": "Some of these results are doubtful; see the notes after them.", "structure": {"cell": {"a": 5.137, "c": 13.801}, "sites": [["Li", "6a", 0, 0, 0], ["Ta", "6a", 0, 0, 0.2169], ["O", "18b", 0.0472, 0.3437, 0.2857]], "relaxed_in": "r²SCAN", "starting_structure": "a measured one from the Crystallography Open Database"}, "values": {"net_doping_per_cm3": [1e+18, 1e+19, 1e+20, 1e+21], "seebeck_coefficient_microvolt_per_K": {"300 K": [-648, -451, -268, -126], "600 K": [-769, -570, -374, -188], "900 K": [-813, -614, -417, -221]}, "seebeck_coefficient_with_scattering_by_density_of_states_microvolt_per_K": {"300 K": [-550, -353, -166, -74], "600 K": [-679, -481, -289, -140], "900 K": [-754, -556, -360, -183]}, "seebeck_coefficient_by_axis_microvolt_per_K": {"a": {"300 K": [-663, -466, -280, -127], "600 K": [-774, -576, -379, -190], "900 K": [-816, -618, -420, -224]}, "c": {"300 K": [-636, -439, -257, -124], "600 K": [-763, -565, -369, -186], "900 K": [-809, -611, -413, -219]}}, "conductivity_over_relaxation_time_1e18_per_ohm_m_s": {"300 K": [0.018, 0.18, 1.8, 20], "600 K": [0.019, 0.19, 1.9, 19], "900 K": [0.018, 0.18, 1.8, 18]}, "conductivity_over_relaxation_time_by_axis_1e18_per_ohm_m_s": {"a": {"300 K": [0.012, 0.12, 1.3, 15], "600 K": [0.014, 0.14, 1.4, 14], "900 K": [0.014, 0.14, 1.4, 14]}, "c": {"300 K": [0.03, 0.3, 2.9, 29], "600 K": [0.029, 0.29, 2.9, 28], "900 K": [0.027, 0.27, 2.7, 27]}}, "fermi_level_above_the_conduction_band_bottom_eV": {"300 K": [-0.12, -0.06, 0.01, 0.1], "600 K": [-0.31, -0.19, -0.07, 0.08], "900 K": [-0.52, -0.35, -0.17, 0.03]}, "conductivity_mass_in_electron_masses": {"300 K": [1.6, 1.6, 1.5, 1.4], "600 K": [1.5, 1.5, 1.5, 1.5], "900 K": [1.5, 1.5, 1.5, 1.6]}, "seebeck_mass_in_electron_masses": {"300 K": [3.3, 3.3, 3.6, 4.8], "600 K": [4.2, 4.2, 4.3, 4.3], "900 K": [4.0, 4.0, 4.0, 3.8]}, "highest_power_factor_over_relaxation_time_1e10_W_per_m_K2_s": {"300 K": 31, "600 K": 67, "900 K": 89}, "doping_at_that_power_factor_per_cm3": {"300 K": 1e+21, "600 K": 1e+21, "900 K": 1e+21}, "seebeck_coefficient_at_that_power_factor_microvolt_per_K": {"300 K": -126, "600 K": -188, "900 K": -221}, "gap_of_these_bands_eV": 5.31}, "ground_state": {"method": "r²SCAN", "program": "dft", "energy_above_hull_meV_per_atom": 0, "magnetic_order": "none"}, "notes_on_the_results": {"notes": ["The bands are r²SCAN's, corrected by a fit to HSE06's own levels at 51 k-points. Near the edges the fit misses a point that is left out of it by about 3 meV, on average.", "The bands have a gap of 5.31 eV, against a gap of 4.24 eV in r²SCAN with spin–orbit coupling.", "Within 0.3 eV of their bottom, the conduction bands have minima at Γ (one valley), at a point near k = (0.13, 0.43, 0.99) (6 valleys, with one spin, 0.06 eV higher) and at Γ (one valley, 0.10 eV higher). Here k is in the reciprocal axes of the conventional cell. Valleys with a barrier of under 15 meV between them count as one. Where the coupling parts the spins, a valley that is named for a point may lie beside it.", "The highest power factor is sought among the dopings of 10¹⁷ to 10²¹ per cm³ that give the coefficient the carriers' own sign, and leave the Fermi level within 0.5 eV of the gap. At 300, 600 and 900 K it is still rising at one of those limits.", "The remaining notes are on the crystal's structure and ground state.", "Learned potentials relaxed some other structures of this formula and put them higher, and DFT didn't calculate them, so one may still be lower."]}, "run_times": {"this_property": ["r²SCAN+SOC single point with band energies, 5 runs (10 atoms, 108 k-points): from 8 s (bands at 33 k-points) to 32 s (bands at 96 k-points) on 16 vCPUs (AMD EPYC), summing to 1.7 min.", "r²SCAN+SOC single point with band energies, 2 runs (10 atoms, 108 k-points): 25 s (bands at 13 k-points) and 30 s (bands at 3 k-points) on 4 vCPUs.", "Gaussian-process model of a hybrid's correction to the bands, 3 runs: 3 s each on 4 vCPUs (AMD EPYC), summing to 9 s.", "HSE06+SOC single point with band energies, 2 runs (10 atoms, 4×4×4 k-mesh, light settings): 4.8 min (bands at 21 k-points) and 5.7 min (bands at 17 k-points) on 16 vCPUs (AMD EPYC).", "BoltzTraP2, band interpolation and Boltzmann transport (10 atoms, 22 bands, 292 irreducible k-points): 15 s on 4 vCPUs (AMD EPYC).", "BoltzTraP2, band interpolation and search for valleys (10 atoms, 22 bands, 292 irreducible k-points): 5 s on 4 vCPUs (AMD EPYC).", "Together these used 3.4 vCPU-hours."]}}